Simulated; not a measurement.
{"formula": "Rh2Zn5", "space_group": "R-3m", "property": "Bader charges", "method": {"name": "r²SCAN, with Bader's analysis of the density", "program": "our DFT code", "known_error": "In our tests on over 100 crystals, our DFT code's and VASP's mean charges of an element differed by 0.01 e in the median, and by about 0.3 e at most, in perchlorates, where our DFT code's match a calculation with all the electrons."}, "notes": ["Sites are numbered by element in the order of the structure's list, and are given only where an element's atoms differ by 0.05 e or more.", "A Bader charge is not an oxidation state: in a salt it's usually smaller, and in an alloy it also counts how the atoms share the space.", "Our own script averages the atoms' charges, and gives any maximum of the density on a bond between two like atoms of a non-metal or metalloid to those atoms.", "Electrons between the atoms, as in an electride, count as an atom's unless the density has a maximum there."], "structure": {"cell": {"a": 4.21, "c": 18.726}, "sites": [["Rh", "6c", 0, 0, 0.2783], ["Zn", "3a", 0, 0, 0], ["Zn", "6c", 0, 0, 0.1387], ["Zn", "6c", 0, 0, 0.4184]], "relaxed_in": "r²SCAN", "starting_structure": "a calculated one from the Alexandria database"}, "values": {"mean_charges_e": {"Rh": -0.72, "Zn": 0.29}, "charges_of_unlike_sites_e": {"Zn1": 0.38, "Zn2": 0.23, "Zn3": 0.3}, "mean_basin_volumes_Å3": {"Rh": 17.4, "Zn": 12.2}}, "ground_state": {"method": "r²SCAN", "program": "our DFT code", "energy_above_hull_meV_per_atom": 49, "magnetic_order": "none"}, "notes_on_the_results": {"notes": ["The remaining notes are on the crystal's structure and ground state.", "The crystal's relaxation began in space group C2/c with 14 atoms in the primitive cell, and ended within 0.03 Å of the higher symmetry of space group R-3m.", "The crystal lies 49 meV per atom above another structure of this formula, one built by analogy with a form of Rh₂Cd₅, in space group Pbam."]}, "run_times": {"this_property": ["Our DFT code, r²SCAN single point with Bader charges (7 atoms, 1,323 k-points): 49 s on 4 vCPUs (Intel Xeon)."]}}